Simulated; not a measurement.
{"formula": "SrCaMg2Ni", "space_group": "P4/mmm", "property": "optical response and colour of a metal", "method": {"name": "r²SCAN", "program": "dft", "known_error": "In our tests on 21 metals, its reflectance near 633 nm missed the measured one by 4 percentage points in the median, but by 19 to 28 in copper, TiN and AuAl₂, and in an earlier test by 38 in VN."}, "notes": ["The spectrum is that of independent particles, without local fields or spin–orbit coupling. The free electrons' damping isn't calculated, but taken as 0.1 eV. The transitions between bands are smeared by 0.1 eV, and their lifetimes, which would smooth peaks and dips, are left out.", "A reflectance is a flat surface's at normal incidence, and the colour is that of its mirror reflection in daylight. They and ε are means over polarisations. The film is free-standing and has that mean ε, and the sunlight is AM1.5G. The sphere is far smaller than the wavelength, and a value for a range is a mean over photon energy. The dip is the lowest clear local minimum from 390 to 750 nm, and its place is only rough.", "These are the figures of the magnetic order that is given, and can change much with that order. The plasma energy and colour can be far off if the moments are false.", "The lowest plasmon is taken as the first energy at which ε₁ rises through zero with an ε₂ under 2, or under 5 if that zero is sharp. The strongest peak of energy loss can lie far higher. Over 8 eV ε₁ often grazes zero, so the plasmon can be many eV wide, and another zero could have counted. Its energy hasn't been tested against measurement."], "caution": "The crystal's structure or ground state is in some doubt; see the notes after the results.", "structure": {"cell": {"a": 5.169, "c": 5.197}, "sites": [["Sr", "1a", 0, 0, 0], ["Ca", "1c", 0.5, 0.5, 0], ["Mg", "2e", 0, 0.5, 0.5], ["Ni", "1d", 0.5, 0.5, 0.5]], "relaxed_in": "r²SCAN", "starting_structure": "a calculated one from the Alexandria database"}, "values": {"unscreened_plasma_energy_of_free_electrons_eV": 3.81, "least_unscreened_plasma_energy_over_polarisations_eV": 3.57, "polarisation_of_plasmon_and_onset": "along c", "lowest_plasmon_eV": 10.33, "interband_onset_eV": null, "reflectance_percent": {"450 nm": 49, "550 nm": 53, "633 nm": 52, "650 nm": 51}, "permittivity_at_633_nm": {"ε1": -3.3, "ε2": 14}, "dip_in_reflectance": {"wavelength_nm": 740, "reflectance_percent": 48}, "interband_ε2": {"0.5 eV": 51, "0.75 eV": 23, "1 eV": 17, "1.25 eV": 13, "1.5 eV": 13, "2 eV": 13, "3 eV": 8.1, "5 eV": 2.9}, "plasmonic_quality_−ε1/ε2_at_633_nm": 0.24, "colour_CIELAB": {"L*": 78, "a*": -2, "b*": 3, "C*": 4}, "sunlight_absorbed_by_an_opaque_piece_percent": 43, "daylight_through_a_10_nm_film_percent": 36, "width_of_hyperbolic_range_eV": 0.0, "absorption_of_a_small_sphere_in_water_um2_per_um3": {"400 to 700 nm": 27, "700 to 1350 nm": 10}, "mean_interband_ε2_from_800_to_2500_nm": 20}, "ground_state": {"method": "r²SCAN", "program": "dft", "energy_above_hull_meV_per_atom": 102, "magnetic_order": "ferromagnetic"}, "notes_on_the_results": {"notes": ["The free electrons' plasma energy is 3.81 eV (3.6 across c and 4.3 along c). The plasmon is given for light polarised along c, where the crystal conducts best. That polarisation's ε₁ first rises through zero at 1.61 eV, but with an ε₂ of 5.9 that is too damped to count as a plasmon. The lowest zero that is sharp, or has little loss, is the plasmon at 10.33 eV.", "For light polarised along c, the ε₂ of the transitions between bands is already over 1 at 0.3 eV, the lowest energy that is looked at, so no onset is given. A clear window, in which it stays under 1 just above the plasmon, is looked for only where the plasmon lies under 5 eV.", "At 633 nm, by axis, ε is −6.4 + 16i across c and 3.1 + 9.9i along c. Depending on the polarisation, it reflects 59% across c and 37% along c, a contrast of 22 points.", "Between 0.5 and 5 eV, a small sphere of it in water absorbs with its most prominent peak at 1.46 eV, where its cross-section for each volume is 15 μm² per μm³ and ε is −3.0 + 5.8i for the polarisation that absorbs most. By 5 eV that cross-section has risen further, to 140. The sphere's plasmon needs ε₁ near −3.5 and a small ε₂.", "From 1.61 eV to 3.02 eV, ε₁ is negative for one polarisation and positive for another. But to count as hyperbolic it has to be larger in size than ε₂ in both, and no such range is 0.05 eV wide. Within that stretch it comes nearest at 1.92 eV, where ε is −5.9 + 16i across c and 3.3 + 9.4i along c.", "The remaining notes are on the crystal's structure and ground state.", "DFT often gives a metal weak moments that the real one lacks, so this one's may not be real."]}, "run_times": {"this_property": ["r²SCAN single point with independent-particle optics (5 atoms, 600 k-points, 150-point k-mesh for the optics, 85 bands, k·p interpolation between the k-points, spin-polarised): 97 s on 4 vCPUs (Intel Xeon)."]}}